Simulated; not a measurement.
{"formula": "C8H6Br2O", "space_group": "P2_12_12_1", "property": "band gap", "method": {"name": "HSE06, without phonons or spin–orbit coupling, but for the values that name the coupling", "program": "dft", "known_error": "In our tests on crystals of molecules or rare-gas atoms, HSE06's gap was 2 to 4.6 eV narrower than our G₀W₀'s and 3.8 narrower than one measured band gap, though 0.3 above one edge of absorption."}, "notes": ["Coordinates of k are in the reciprocal axes of the conventional cell."], "structure": {"cell": {"a": 3.966, "b": 9.498, "c": 21.813}, "sites": [["C", "4a", 0.0109, 0.073, 0.3388], ["C", "4a", 0.0559, 0.4333, 0.1447], ["C", "4a", 0.0832, 0.6819, 0.1214], ["C", "4a", 0.1802, 0.1116, 0.2806], ["C", "4a", 0.2135, 0.4028, 0.0895], ["C", "4a", 0.2131, 0.0086, 0.7399], ["C", "4a", 0.198, 0.4871, 0.5509], ["C", "4a", 0.2409, 0.6527, 0.0663], ["H", "4a", 0.0108, 0.8465, 0.3254], ["H", "4a", 0.0285, 0.7899, 0.134], ["H", "4a", 0.0325, 0.0775, 0.7626], ["H", "4a", 0.0719, 0.9269, 0.2264], ["H", "4a", 0.1858, 0.2627, 0.5358], ["H", "4a", 0.2652, 0.295, 0.0765], ["O", "4a", 0.2295, 0.2342, 0.2669], ["Br", "4a", 0.0015, 0.9453, 0.6645], ["Br", "4a", -0.0055, 0.5278, 0.4743]], "relaxed_in": "r²SCAN+rVV10", "starting_structure": "a measured one from the Crystallography Open Database"}, "values": {"band_gap_eV": 4.12, "gap_type": "direct", "valence_top_at": "zone-boundary point k = (0.5, 0, 0)", "conduction_bottom_at": "zone-boundary point k = (0.5, 0, 0)", "least_direct_gap_eV": 4.12, "band_gap_with_spin_orbit_eV": 4.11}, "ground_state": {"method": "r²SCAN+rVV10", "program": "dft", "energy_above_hull_meV_per_atom": 216, "band_gap_eV": 3.33, "magnetic_order": "none"}, "notes_on_the_results": {"notes": ["The valence bands are as high at the zone-boundary point k = (0.5, 0.5, 0), to within 0.01 eV.", "The gap with spin–orbit coupling is HSE06's, less the 0.01 eV that the coupling takes from the gap in r²SCAN on this structure."]}, "run_times": {"this_property": ["HSE06 single point with band energies (68 atoms, 10 k-points, bands at 7 k-points): 95 s on 32 vCPUs (Intel Xeon).", "r²SCAN single point (68 atoms, 12 k-points): 62 s on 4 vCPUs (Intel Xeon).", "r²SCAN single point (68 atoms, 48 k-points): 21 s on 16 vCPUs (AMD EPYC).", "r²SCAN single point with band energies, 3 runs (68 atoms, 12 k-points): from 14 s (bands at 14 k-points) to 97 s (bands at 31 k-points) on 16 vCPUs, summing to 2.8 min.", "r²SCAN+SOC single point with band energies (68 atoms, 12 k-points, with a search for the band edges over many further k-points): 2.8 min on 16 vCPUs (AMD EPYC).", "Together these used 2.5 vCPU-hours.", "Of these, the runs added for a study of the band edges with spin–orbit coupling (methods run: r²SCAN, r²SCAN+SOC) used 98 vCPU-minutes.", "A calculation may also rest on runs that weren't added for it."]}}